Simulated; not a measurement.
{"material": "amorphous SiO₂/largely crystalline HfO₂ with an oxide layer of 75% Ti and 25% W", "family": "dipole layers between amorphous silica and largely crystalline hafnia", "design": {"dopant": "W", "codopant": "Ti", "share": 75}, "added_cations_1e14_per_cm2": {"Ti": 5.44, "W": 1.81}, "method": "Learned potentials made this structure. NEP89 quenched the two films, and PET-MAD relaxed them, and then, with every mass set to 25 u, melted the middle of the stack at 5000 K, held it at 3200 K for 4.5 ps, cooled it to 1400 K in 9 ps and then to 100 K, and relaxed it. r²SCAN at 500 eV (PAW, Γ point, dipole correction) then relaxed it for up to 12 steps, towards 0.12 eV/Å. Atoms tagged 0 stayed where the potentials put them, and those tagged 2 moved as one body. The undoped stacks' and crystalline oxides' values were calculated beforehand in the DFT code, with the same PAW files. A threshold shift is the vacuum step of a blank, which is the same stack with a layer of HfO₂, less this stack's.", "check_against_measurements": "This method missed its check: for six elements, differences between mean shifts were 0.32 V off, where 0.25 was allowed and predicting no change gives 0.44. That supports a large change's direction, and not its size. The other quantities are unchecked. Measured with Ti alone, in other stacks: about +0.25 V for 1 nm of its oxide (Maeng et al., Applied Physics Letters 96, 082905, 2010). No measured shift was compared for W.", "limits": "There is no silicon channel, gate metal or fixed charge, and the layer was put at the interface by hand. The potentials have no explicit long-range electrostatics. PET-MAD's energies favour large dipoles more than r²SCAN's do, so it probably exaggerates differences between layers. The slab's free faces can set its gap. The melt's height is fixed by an assumed volume for each oxide, which the added thickness mostly repeats.", "note": "This is one small glass. Its step scatters from glass to glass by 0.6 to 1.2 V, depending on the layer, so only the mean of many is a prediction. A state's shares are as the DFT code divides it among the atoms, and another division would give other shares.", "zero_of_the_shifts": "The blank only adds HfO₂ to HfO₂, which should shift nothing, yet its vacuum step lies 0.26 ± 0.05 V from that of the stack with no layer, for an unknown cause. So the zero of these shifts is unsure by about that much, and those from the blank were mostly more negative than the measured ones. This layer's mean shift is negative from the blank and positive from the stack with no layer, so the calculation doesn't show which way it moves a threshold.", "threshold_shift_of_all_cells_V": {"mean": -0.244, "standard_error": 0.078, "cells": 125, "mean_from_the_stack_with_no_layer": 0.011}, "r2SCAN": {"vacuum_step_hafnia_less_silica_eV": -2.828, "slab_gap_eV": 2.336, "highest_filled_state_shares": {"O": 0.96, "Si": 0.03, "Hf": 0.01, "Ti": 0.0, "W": 0.0}, "lowest_empty_state_shares": {"O": 0.36, "Si": 0.0, "Hf": 0.04, "Ti": 0.07, "W": 0.53}, "threshold_shift_V": 1.538, "largest_force_left_eV_per_angstrom": 0.366, "dopants": {"Ti": {"effective_coordination_number": 4.3, "oxygen_bond_angstrom": 1.879, "share_of_its_oxygens_on_Si": 0.39, "share_of_its_oxygens_on_Hf": 0.48}, "W": {"effective_coordination_number": 4.13, "oxygen_bond_angstrom": 1.84, "share_of_its_oxygens_on_Si": 0.0, "share_of_its_oxygens_on_Hf": 0.78}}, "Si_O_Si_bridges": 41, "oxygens_on_one_Si": 14, "O_O_bonds": 0}, "structure_from_the_learned_potentials": {"cell_angstrom": [10.5, 10.5, 29.0], "elements": "O Si O Si O O O Si Si Si Si O O O O O O O Si O O O O O O O O Si Si O O O Si Si Si Si O O O O O Si O Si Si O O Si O O O Si Si Si O O Si O O O O O O O O O O Si Si O O Si O O O Hf Hf O O O O Hf Hf O O Hf O O O Hf Hf O Hf O O O O O O Hf Hf Hf O Hf Hf O O O O O O O O O Hf Hf Hf O O O O Hf Hf O O O Hf O O Hf O Hf Hf O Hf O O O O Hf O O O O Ti O O O Ti O O O O W O O Ti O Ti O W O O O O O Ti Ti O O", "tags": "00011100100010000111001100100010110000110000111000011111110011111011111012211122112222122111112111222211121111111112222122222211112121212212222211111111111111111111111111", "positions_angstrom": [[5.39, 8.342, 5.652], [2.246, 3.444, 5.736], [2.34, 6.485, 7.72], [3.8, 7.824, 10.786], [9.628, 8.599, 11.094], [10.057, 10.098, 13.22], [1.194, 2.421, 5.018], [0.856, 8.887, 6.234], [0.273, 9.21, 12.08], [4.861, 2.137, 6.35], [2.404, 6.354, 6.091], [0.125, 1.775, 7.343], [9.88, 0.879, 10.126], [1.341, 10.381, 5.797], [5.27, 7.155, 7.967], [6.27, 3.005, 6.362], [5.158, 4.375, 8.21], [3.896, 6.217, 10.868], [4.69, 5.545, 13.515], [7.775, 1.042, 13.288], [3.773, 2.955, 5.443], [7.704, 4.504, 8.246], [8.757, 10.091, 15.421], [7.609, 8.041, 9.191], [3.962, 6.274, 5.722], [1.108, 8.76, 7.832], [2.46, 8.042, 9.91], [6.443, 4.4, 7.215], [5.823, 9.786, 6.265], [7.312, 9.922, 5.676], [7.406, 0.588, 10.233], [1.628, 7.661, 5.496], [9.04, 8.816, 16.385], [8.814, 3.636, 9.114], [0.986, 2.712, 8.323], [5.941, 8.342, 8.823], [6.418, 5.698, 6.223], [5.719, 9.681, 7.894], [7.113, 3.691, 13.011], [2.866, 9.029, 14.712], [4.353, 1.982, 7.901], [0.433, 1.247, 5.84], [5.031, 0.62, 5.792], [8.786, 10.09, 6.229], [0.819, 1.216, 10.782], [5.128, 8.482, 10.182], [3.642, 8.592, 12.186], [1.553, 7.498, 8.733], [9.752, 8.802, 5.966], [9.444, 0.815, 5.377], [1.853, 4.984, 5.4], [9.026, 7.516, 10.004], [3.209, 4.782, 11.218], [2.727, 8.075, 13.414], [0.831, 2.288, 12.015], [5.556, 2.626, 10.229], [9.084, 0.515, 14.096], [8.453, 2.222, 8.424], [0.121, 3.906, 8.97], [8.699, 10.322, 7.845], [1.289, 10.251, 11.329], [10.174, 7.741, 15.918], [6.072, 6.077, 12.847], [10.464, 7.06, 9.232], [3.34, 3.799, 9.946], [2.088, 3.343, 7.334], [9.672, 1.966, 14.627], [8.585, 0.789, 9.152], [4.571, 3.135, 9.083], [1.654, 1.792, 9.501], [8.417, 6.249, 10.846], [5.295, 6.881, 6.365], [3.677, 3.865, 20.112], [7.777, 0.469, 23.978], [7.449, 9.219, 22.164], [4.374, 5.816, 19.966], [7.475, 0.535, 18.655], [0.883, 2.093, 18.346], [10.218, 0.474, 23.927], [4.92, 9.226, 21.968], [9.07, 9.599, 17.91], [7.3, 3.885, 18.707], [1.086, 3.969, 22.453], [2.526, 3.968, 23.98], [4.967, 7.474, 23.926], [8.923, 5.719, 23.553], [8.594, 2.344, 18.42], [7.777, 3.969, 23.982], [2.2, 2.219, 22.166], [10.049, 2.269, 19.868], [6.932, 2.084, 11.492], [8.912, 4.216, 20.092], [4.171, 9.021, 16.158], [4.092, 1.906, 15.303], [2.527, 0.468, 23.979], [5.217, 7.409, 16.606], [8.025, 5.782, 18.513], [2.78, 7.235, 16.96], [7.449, 2.221, 22.166], [3.671, 5.719, 23.554], [3.672, 9.218, 23.553], [6.336, 3.971, 22.455], [8.284, 3.485, 10.644], [6.678, 7.285, 18.023], [10.055, 9.261, 19.798], [2.199, 9.219, 22.165], [6.186, 3.922, 20.322], [6.146, 0.484, 20.3], [5.319, 1.538, 12.862], [3.564, 0.418, 20.234], [3.387, 2.107, 18.359], [6.138, 2.149, 18.347], [0.879, 3.841, 20.297], [0.134, 5.956, 18.402], [4.767, 2.162, 19.86], [1.086, 0.469, 22.454], [8.923, 2.22, 23.555], [10.218, 3.975, 23.924], [10.172, 2.226, 21.969], [8.727, 7.591, 19.95], [7.778, 7.469, 23.979], [1.087, 7.47, 22.451], [8.922, 9.219, 23.554], [2.527, 7.468, 23.978], [10.171, 9.228, 21.968], [10.17, 5.728, 21.968], [4.81, 9.301, 19.815], [5.892, 7.385, 20.144], [8.822, 0.424, 20.1], [2.2, 3.727, 18.654], [2.199, 5.718, 22.165], [2.197, 0.488, 18.746], [6.336, 7.469, 22.454], [2.524, 5.712, 19.149], [6.336, 0.469, 22.453], [3.426, 7.796, 19.728], [7.45, 5.718, 22.167], [10.218, 7.474, 23.924], [2.87, 4.467, 16.912], [3.672, 2.218, 23.555], [4.922, 2.225, 21.971], [4.967, 3.973, 23.926], [4.968, 0.471, 23.926], [4.92, 5.728, 21.97], [8.303, 3.232, 14.412], [1.64, 4.927, 11.63], [7.769, 7.843, 16.543], [4.017, 4.367, 12.593], [1.967, 7.383, 18.563], [1.188, 8.066, 12.848], [6.854, 2.424, 15.435], [4.903, 5.054, 15.073], [0.821, 0.475, 20.322], [5.564, 1.378, 14.617], [5.588, 10.144, 15.272], [9.409, 4.201, 12.872], [0.651, 3.976, 12.834], [0.739, 5.136, 14.39], [4.075, 5.694, 16.537], [1.148, 9.16, 18.503], [9.626, 5.988, 19.839], [3.71, 9.838, 17.907], [6.312, 9.308, 18.391], [8.751, 6.566, 13.574], [5.363, 5.44, 18.153], [8.707, 4.64, 15.527], [9.8, 6.076, 14.95], [7.835, 5.474, 12.392], [3.465, 6.657, 13.823], [0.639, 7.381, 20.329]]}, "structure_after_r2SCAN": {"cell_angstrom": [10.5, 10.5, 29.0], "elements": "O Si O Si O O O Si Si Si Si O O O O O O O Si O O O O O O O O Si Si O O O Si Si Si Si O O O O O Si O Si Si O O Si O O O Si Si Si O O Si O O O O O O O O O O Si Si O O Si O O O Hf Hf O O O O Hf Hf O O Hf O O O Hf Hf O Hf O O O O O O Hf Hf Hf O Hf Hf O O O O O O O O O Hf Hf Hf O O O O Hf Hf O O O Hf O O Hf O Hf Hf O Hf O O O O Hf O O O O Ti O O O Ti O O O O W O O Ti O Ti O W O O O O O Ti Ti O O", "tags": "00011100100010000111001100100010110000110000111000011111110011111011111012211122112222122111112111222211121111111112222122222211112121212212222211111111111111111111111111", "positions_angstrom": [[5.39, 8.342, 5.652], [2.246, 3.444, 5.736], [2.34, 6.485, 7.72], [3.826, 7.757, 10.72], [9.61, 8.469, 11.084], [10.149, 9.993, 13.111], [1.194, 2.421, 5.018], [0.856, 8.887, 6.234], [0.324, 9.051, 11.99], [4.861, 2.137, 6.35], [2.404, 6.354, 6.091], [0.125, 1.775, 7.343], [9.879, 0.818, 10.175], [1.341, 10.381, 5.797], [5.27, 7.155, 7.967], [6.27, 3.005, 6.362], [5.158, 4.375, 8.21], [3.877, 6.141, 10.719], [4.63, 5.201, 13.207], [7.789, 0.909, 13.274], [3.773, 2.955, 5.443], [7.704, 4.504, 8.246], [8.529, 9.415, 14.984], [7.61, 8.024, 9.172], [3.962, 6.274, 5.722], [1.108, 8.76, 7.832], [2.482, 8.041, 9.89], [6.443, 4.4, 7.215], [5.823, 9.786, 6.265], [7.312, 9.922, 5.676], [7.403, 0.532, 10.217], [1.628, 7.661, 5.496], [8.702, 8.099, 15.911], [8.817, 3.672, 9.132], [0.986, 2.712, 8.323], [5.941, 8.342, 8.823], [6.418, 5.698, 6.223], [5.719, 9.681, 7.894], [7.172, 3.412, 12.992], [2.986, 8.696, 14.65], [4.353, 1.982, 7.901], [0.433, 1.247, 5.84], [5.031, 0.62, 5.792], [8.786, 10.09, 6.229], [0.881, 1.061, 10.713], [5.156, 8.465, 10.195], [3.695, 8.42, 12.171], [1.553, 7.498, 8.733], [9.752, 8.802, 5.966], [9.444, 0.815, 5.377], [1.853, 4.984, 5.4], [9.02, 7.439, 9.937], [3.074, 4.752, 10.949], [2.756, 7.813, 13.325], [1.022, 2.103, 11.968], [5.489, 2.643, 10.248], [9.022, 0.14, 14.026], [8.469, 2.226, 8.523], [0.121, 3.906, 8.97], [8.699, 10.322, 7.845], [1.33, 10.075, 11.207], [9.956, 7.121, 15.614], [6.022, 5.686, 12.541], [10.479, 7.029, 9.195], [3.22, 3.758, 9.715], [2.088, 3.343, 7.334], [9.563, 1.463, 14.834], [8.607, 0.756, 9.162], [4.555, 3.127, 9.037], [1.648, 1.71, 9.44], [8.442, 6.106, 10.673], [5.295, 6.881, 6.365], [3.235, 2.979, 19.512], [7.334, -0.437, 23.377], [7.006, 8.313, 21.564], [3.994, 4.9, 19.353], [7.075, -0.335, 18.133], [0.449, 1.227, 17.772], [9.775, -0.432, 23.326], [4.477, 8.319, 21.367], [8.672, 8.843, 17.422], [6.838, 2.935, 17.884], [0.643, 3.063, 21.852], [2.083, 3.062, 23.379], [4.524, 6.568, 23.326], [8.48, 4.813, 22.952], [8.165, 1.414, 17.821], [7.334, 3.063, 23.381], [1.756, 1.313, 21.565], [9.614, 1.398, 19.272], [6.834, 1.965, 11.468], [8.464, 3.304, 19.435], [4.478, 8.618, 15.886], [4.011, 1.658, 15.225], [2.084, -0.438, 23.378], [4.838, 6.706, 16.214], [7.648, 4.826, 17.825], [2.298, 6.31, 16.454], [7.006, 1.314, 21.565], [3.228, 4.812, 22.954], [3.229, 8.312, 22.952], [5.893, 3.064, 21.854], [8.23, 3.545, 10.685], [6.393, 6.41, 17.527], [9.633, 8.369, 19.231], [1.756, 8.313, 21.564], [5.759, 3.018, 19.636], [5.711, -0.414, 19.736], [5.321, 1.39, 12.865], [3.111, -0.451, 19.708], [2.942, 1.229, 17.784], [5.675, 1.182, 17.75], [0.439, 2.962, 19.72], [-0.239, 4.856, 17.79], [4.328, 1.294, 19.266], [0.642, -0.437, 21.853], [8.48, 1.314, 22.954], [9.775, 3.068, 23.323], [9.729, 1.32, 21.368], [8.289, 6.697, 19.129], [7.334, 6.563, 23.378], [0.644, 6.563, 21.85], [8.479, 8.313, 22.953], [2.084, 6.562, 23.377], [9.728, 8.322, 21.367], [9.727, 4.822, 21.367], [4.376, 8.436, 19.253], [5.525, 6.528, 19.562], [8.39, -0.448, 19.601], [1.768, 2.882, 18.038], [1.756, 4.812, 21.564], [1.763, -0.372, 18.201], [5.893, 6.563, 21.853], [2.119, 4.837, 18.639], [5.893, -0.438, 21.852], [3.052, 6.903, 19.195], [7.006, 4.812, 21.566], [9.775, 6.568, 23.323], [2.593, 3.647, 16.378], [3.229, 1.312, 22.954], [4.478, 1.319, 21.37], [4.524, 3.067, 23.325], [4.524, -0.435, 23.325], [4.477, 4.822, 21.369], [8.437, 2.862, 14.298], [1.501, 4.928, 11.329], [7.409, 7.143, 16.003], [3.791, 4.143, 12.281], [1.595, 6.518, 18.03], [1.22, 7.889, 12.763], [6.773, 2.413, 15.567], [4.766, 4.445, 14.648], [0.383, -0.388, 19.746], [5.555, 1.302, 14.636], [5.768, 10.06, 15.242], [9.559, 3.855, 12.947], [0.837, 3.821, 12.618], [1.025, 4.839, 14.166], [3.675, 4.992, 16.003], [0.76, 8.293, 17.997], [9.203, 5.026, 19.156], [3.365, 9.01, 17.454], [5.88, 8.488, 17.766], [8.681, 6.167, 13.335], [4.992, 4.627, 17.562], [8.901, 4.203, 15.435], [9.851, 5.517, 14.571], [7.817, 5.132, 12.112], [3.477, 6.355, 13.629], [0.153, 6.453, 19.712]]}, "run_times": ["melt and quench of 2 cells with the learned potential PET-MAD, 64 runs (170 atoms): 3,708 to 6,446 s each on 4 vCPUs (AMD EPYC).", "r²SCAN relaxation, 128 runs (170 atoms): 111 to 1,023 s each on 16 vCPUs (AMD EPYC, Intel Xeon).", "HSE06 single point, 4 runs (170 atoms): 633 to 946 s each on 16 vCPUs (AMD EPYC, Intel Xeon)."]}